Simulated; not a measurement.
{"formula": "Ca2Ir3PtSn4", "space_group": "P-4m2", "property": "electric field gradients and quadrupole couplings", "method": {"name": "r²SCAN", "program": "our DFT code", "known_error": "In our tests on 74 crystals, 83 quadrupole couplings of various elements lay typically 10% from the measured ones, and within 25% four times in five, though small ones can be far off."}, "notes": ["The gradients are for atoms at rest. Vzz is the tensor's principal value of largest size. A coupling is the size of eQVzz/h, for the isotope's tabulated quadrupole moment Q (Stone, IAEA, INDC(NDS)-0833, 2021). A site's number counts its element's sites in the structure's order. The gradients are calculated with harder PAW data than usual, which can change the gradients at elements other than Ir by about a tenth.", "Spin–orbit coupling is left out, which can move the gradients at and beside Ir, Pt and Sn. In our tests it moved some heavy elements' by next to nothing, and Bi's in Bi₂Se₃ by over half.", "The gradient at Pt is what is left of large parts that cancel. In our repeats of gradients over 0.3 × 10²¹ V/m² that passed our other checks, our DFT code's and VASP's sizes differed by over a quarter at 3 of 36 sites of Pd and 12 of 55 of Pt."], "caution": "Some of these results are doubtful; see the notes after them.", "values": {"sites": {"Ca": {"Vzz_1e21_V_per_m2": 1.43, "asymmetry": 0.15, "isotope": "43Ca", "quadrupole_coupling_size_MHz": 1.41, "highest_NQR_line_MHz": 0.302}, "Sn1": {"Vzz_1e21_V_per_m2": -8.87, "asymmetry": 0.0}, "Sn2": {"Vzz_1e21_V_per_m2": -8.99, "asymmetry": 0.0}, "Sn3": {"Vzz_1e21_V_per_m2": -12.5, "asymmetry": 0.6}}}, "structure": {"cell": {"a": 4.38, "c": 11.207}, "sites": [["Ca", "2g", 0, 0.5, 0.2494], ["Ir", "1a", 0, 0, 0], ["Ir", "2g", 0, 0.5, 0.6342], ["Pt", "1b", 0.5, 0.5, 0], ["Sn", "1c", 0.5, 0.5, 0.5], ["Sn", "1d", 0, 0, 0.5], ["Sn", "2g", 0, 0.5, 0.8657]], "relaxed_in": "r²SCAN", "starting_structure": "a calculated one from the Alexandria database"}, "ground_state": {"method": "r²SCAN", "program": "our DFT code", "energy_above_hull_meV_per_atom": 75, "magnetic_order": "none"}, "notes_on_the_results": {"notes": ["At Ir1, a coarser mesh of k-points changes the gradient by 14%.", "By Löwdin's projections, Ir1's d orbitals hold 8.22 electrons, and dxy + dx²−y² − (dxz + dyz)/2 − dz² is −0.15, with z along the axis of Vzz; Ir2's d orbitals hold 8.31 electrons, and dxy + dx²−y² − (dxz + dyz)/2 − dz² is +0.03, with z along the axis of Vzz. These counts move charge from anions to cations, so they compare only between sites with like neighbours, and to about 0.03 electron. A positive imbalance makes Vzz more positive, but uneven p orbitals, which aren't counted, often outweigh it.", "The gradient at Ir1 and Ir2 is less sure than the known error says. In our repeats of gradients over 0.3 × 10²¹ V/m² that passed our other checks, our DFT code's and VASP's sizes differed by over a quarter at 17 of 48 sites of Ni and 12 of 44 of Ir, against 4% of all others.", "At Ca, Pt, Sn1, Sn2 and Sn3, a coarser mesh of k-points may change the gradient by up to a quarter, or by 0.04 × 10²¹ V/m² where it is small."]}, "run_times": {"this_property": ["Our DFT code, r²SCAN single point with electric field gradients (10 atoms, 1,960 k-points, 800 eV cutoff): 2.3 min on 16 vCPUs (AMD EPYC).", "Our DFT code, r²SCAN single point with electric field gradients (10 atoms, 864 k-points, 800 eV cutoff): 3.8 min on 4 vCPUs (AMD EPYC).", "Our DFT code, r²SCAN single point (10 atoms, 384 k-points): 38 s on 4 vCPUs (AMD EPYC).", "Together these used 55 vCPU-minutes."]}}